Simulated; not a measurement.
{"step": "Al(CH3CH(CH2)CH3)2I* → Al(CH3CH(CH2)CH3)I* + CH3CH(CH2)CH3*", "abbreviations": {"CH3CH(CH2)CH3": "isobutyl, C4H9"}, "face": "Al₃Sc(111)", "about": "Part of a network of reactions for the thermal atomic layer deposition of Al3Sc on itself. The slab was cut from the crystal at rev-vdW-DF2's lattice (a = 4.094 Å), and is 7.3 Å thick, with its lowest 50% of atoms held and Al and Sc outermost. In rev-vdW-DF2 it had the lowest surface energy of 9 endings of 5 low-index faces that aren't polar, each in its smallest cell, at chemical potentials midway between those of the film's equilibria with its two neighbouring solids. In rev-vdW-DF2's tests of this slab with Cl, CO and an adatom, a finer k-mesh than the energies' moved an energy of adsorption by up to 0.03 eV (2.3%), a wider cell (where the site was the same) by 0.04 eV (2.8%), and more held layers by 0.11 eV (7.6%), where the percentages are of those energies' mean size.", "method": "Plane-wave PAW DFT in our DFT code. rev-vdW-DF2 made the structures and vibrations, from starts that learned potentials proposed, and r²SCAN+rVV10, optB88-vdW and RPBE are single points on those structures. optB88-vdW is close kin to rev-vdW-DF2, so their agreement shows little, and RPBE has no dispersion, so it binds large fragments too weakly. A star marks what is adsorbed. Each fragment is alone in its cell on a clean face, where a film that grows is crowded and rough. Energies are electronic, with no zero-point energy unless they say so. The slab is Al84Sc28, with its lowest 56 atoms held, in a cell of 2.03 nm² by 27.5 Å, with a dipole correction. Its k-mesh is 2×2 shifted for structures and 2×2 shifted for energies, which are extrapolated from a Gaussian smearing of 0.2 eV. Each energy had a search for lower electronic states. rev-vdW-DF2's also tested for a magnet, and the other methods have spin only where it found one. Wavenumbers are with the slab held still, so by the reduced mass the stretch of a bond to one of its atoms is too low, by up to about half where that atom is much the lighter. Reactants and products are each at their lowest found, and apart, from runs that aren't among those timed here. Free molecules and solids were relaxed in rev-vdW-DF2 too, in cells and meshes of their own, and each method has one cutoff for them and the slab. Atoms count as bonded within 1.22 times the sum of their covalent radii plus 0.1 Å, and hollows of different stacking aren't told apart.", "search": "The learned potential PET-MAD began 18 scans and 40 guesses with the bonds half made, and refined the lowest, which it also tried at 24 other places. Another learned potential climbed from 32 copies of the lowest tops. DFT tried 4 of the lowest paths, and a lower one may exist. Moves between sites and conformers are taken to be faster than the step. One calculator jumped between all these structures, which is the likely cause of any warning on its trajectory's energy.", "known_errors": ["Against 15 barriers of small molecules on Ru, Rh, Ir and NiAl, derived from measurements (three are those of functionals that match molecular beams, one of them RPBE), the mean absolute error was 0.41 eV (46% of the mean size) in rev-vdW-DF2, 0.50 (55%) in r²SCAN+rVV10, 0.35 (39%) in optB88-vdW and 0.16 (18%) in RPBE. On average rev-vdW-DF2 put the 7 from the gas 0.56 eV (77%) too low, the 5 splittings on the surface 0.29 eV (31%) too low and the 3 recombinations 0.28 eV (22%) too high. In rev-vdW-DF2, 29 differences between them of over 0.2 eV (0.87 on average) were 58% off, and 86% had the right sign. So rev-vdW-DF2 missed our pass mark (0.2 eV and 25%, with differences under 50% off and 85% right in sign). RPBE met it. Trends between faces are barely tested. No measured case had a halogen, a precursor or a large ligand, or was on Mo or a silicide.", "In all 26 whole reactions that were checked against tabulated enthalpies (of metal halides, carbonyls and RuO₄), all four methods put the way from the gaseous precursor to the film too far uphill, by a mean 1.6 to 1.9 eV a molecule (47% to 57% of the mean size). Their spread doesn't show this error, and how it's shared among the steps is unknown.", "A random 162 steps were searched again on PET-MAD alone, about three times as hard and from another seed. In rev-vdW-DF2 its top was over 0.1 eV lower (about 14% of a typical barrier) in 24, and that much higher in 11. Only 10 of the lower ones were converged saddles that lead to the products, and those were at most 0.5 eV lower.", "As a test of the program alone, VASP made r²SCAN+rVV10 single points on the same structures for 1099 steps of smaller fragments without spin. Its barriers differed from our DFT code's by a mean 0.004 eV (0.6% of their mean size), and by at most 0.03."], "outcome": "The top is a saddle that was converged on DFT's forces, with a negative curvature along its mode. DFT relaxations from its two sides gave the structures before and after it. Those could stop at 0.05 eV/Å, so either may be a shelf and no true minimum.", "top_above_the_reactants_eV": {"rev-vdW-DF2": 0.71, "r²SCAN+rVV10": 0.73, "optB88-vdW": 0.7, "RPBE": 0.79, "range": "0.09 eV, 12% of their mean size (0.03 eV without RPBE)"}, "top_above_the_free_molecule_eV": {"rev-vdW-DF2": -1.36, "r²SCAN+rVV10": -1.39, "optB88-vdW": -1.42, "RPBE": 0.45, "range": "1.87 eV, 162% of their mean size (0.06 eV without RPBE)", "signs": "differ, but only by RPBE's"}, "reaction_energy_eV": {"rev-vdW-DF2": -0.03, "r²SCAN+rVV10": -0.09, "optB88-vdW": 0.01, "RPBE": -0.12, "range": "0.13 eV, of values near zero (0.10 eV without RPBE)", "signs": "too near zero to tell"}, "rates": {"about": "By transition-state theory, at kT/h over the highest in free energy of the top and the two sides, with no tunnelling, diffusion or count of equivalent paths. Where two fragments meet, a constant is per site, and is to be multiplied by both coverages. The adsorbate's atoms vibrate harmonically on a rigid slab, with imaginary modes and those under 50 cm⁻¹ raised to that, which understates the entropy of what is loosely bound.", "°C": [200, 300, 400], "forward": {"rev-vdW-DF2_zero_point_change_to_the_top_eV": -0.02, "rev-vdW-DF2_prefactor_over_the_top_at_300_°C_per_s": "2.1e+12", "log10_rate_constant_per_s": {"rev-vdW-DF2": [5.0, 6.3, 7.2], "r²SCAN+rVV10": [4.7, 6.1, 7.0], "optB88-vdW": [5.0, 6.3, 7.2], "RPBE": [4.1, 5.6, 6.6], "range": [0.9, 0.7, 0.6], "range_without_RPBE": [0.3, 0.2, 0.2]}}, "backward": {"rev-vdW-DF2_zero_point_change_to_the_top_eV": -0.01, "rev-vdW-DF2_prefactor_over_the_top_at_300_°C_per_s": "1.9e+12", "log10_rate_constant_per_s": {"rev-vdW-DF2": [4.5, 5.8, 6.8], "r²SCAN+rVV10": [3.6, 5.1, 6.2], "optB88-vdW": [4.9, 6.2, 7.1], "RPBE": [2.7, 4.4, 5.6], "range": [2.2, 1.8, 1.5], "range_without_RPBE": [1.3, 1.1, 0.9]}}, "from_the_gas": {"about": "Of an ideal gas that is trapped at every collision, and then either leaves or takes this step, on 15 sites a nm².", "collisions_per_site_and_s_at_10_Pa": [4900.0, 4500.0, 4100.0], "log10_chance_per_collision": {"rev-vdW-DF2": [0.0, 0.0, 0.0], "r²SCAN+rVV10": [0.0, 0.0, 0.0], "optB88-vdW": [0.0, 0.0, 0.0], "RPBE": [-11.6, -10.7, -10.0], "range": [11.6, 10.7, 10.0], "range_without_RPBE": [0.0, 0.0, 0.0]}}}, "in_rev-vdW-DF2": {"apart": {"Al(CH3CH(CH2)CH3)2I*": "Al to 2 Al and 1 Sc; H to 1 Sc; I to 1 Al and 1 Sc", "Al(CH3CH(CH2)CH3)I*": "Al to 2 Al and 1 Sc; I to 1 Sc", "CH3CH(CH2)CH3*": "C to 1 Al and 1 Sc; C to 1 Sc; H to 1 Sc"}, "along_the_path": {"before": {"eV_against_the_top_on_the_structures_mesh": -0.49, "parting_Al1–C2_Å": 2.02, "bonded": "Al to 2 Al and 1 Sc; H to 1 Sc; I to 1 Sc"}, "top": {"eV_against_the_top_on_the_structures_mesh": 0.0, "parting_Al1–C2_Å": 2.77, "bonded": "Al to 2 Al and 1 Sc; C to 1 Al; H to 1 Sc; I to 1 Sc"}, "after": {"eV_against_the_top_on_the_structures_mesh": -0.7, "parting_Al1–C2_Å": 4.73, "bonded": "Al to 2 Al and 1 Sc; C to 1 Al and 1 Sc; C to 1 Sc; H to 1 Sc; I to 1 Sc"}}, "at_the_top": {"bonds_to_the_slab_Å": {"Al1–Al(s)": [2.59, 2.86], "Al1–Sc(s)": [3.02], "C2–Al(s)": [2.14], "H6–Sc(s)": [2.2], "I28–Sc(s)": [3.06]}, "own_bonds_Å": {"C2–C5": 1.54, "C5–C7": 1.53, "C5–C11": 1.53, "Al1–C15": 1.99, "C15–C18": 1.54, "C18–C20": 1.53, "C18–C24": 1.53, "Al1–I28": 2.65}, "bader_charge_e": -1.19, "bader_charges_e": {"Al1": 1.02, "C2": -0.64, "C5": 0.07, "C7": 0.02, "C11": 0.02, "C15": -0.67, "C18": 0.09, "C20": 0.03, "C24": -0.02, "I28": -0.71}, "work_function_eV": {"clean": 4.43, "with_it": 4.12}, "d_band_centre_of_the_bonded_atoms_when_clean_eV": 1.96, "largest_move_of_a_slab_atom_Å": 0.26, "wavenumbers_cm-1": "104i 31 34 38 59 65 72 74 91 100 122 131 139 152 191 222 248 252 280 295 301 336 346 384 391 416 508 540 613 632 799 808 876 882 923 935 941 942 995 1007 1035 1050 1132 1141 1147 1152 1180 1189 1247 1293 1299 1314 1318 1336 1343 1357 1364 1384 1420 1424 1430 1439 1439 1443 1450 1466 2681 2774 2830 2888 2894 2906 2923 2926 2927 2932 2939 2975 2993 2994 2995 2998 3002 3004", "structure_Å": "Al1 0.00 0.00 2.15; C2 -2.54 1.09 2.27; H3 -2.48 2.19 2.28; H4 -1.85 0.81 3.10; C5 -3.94 0.64 2.76; H6 -4.69 0.61 1.92; C7 -4.52 1.69 3.71; H8 -3.86 1.81 4.59; H9 -5.52 1.38 4.07; H10 -4.62 2.66 3.22; C11 -3.94 -0.74 3.42; H12 -3.54 -1.52 2.74; H13 -3.32 -0.72 4.33; H14 -4.96 -1.04 3.71; C15 -0.12 -1.19 3.75; H16 -0.63 -0.59 4.53; H17 0.92 -1.32 4.11; C18 -0.81 -2.56 3.60; H19 -1.71 -2.45 2.98; C20 -1.25 -3.12 4.96; H21 -0.38 -3.25 5.62; H22 -1.96 -2.44 5.46; H23 -1.74 -4.10 4.84; C24 0.09 -3.57 2.89; H25 -0.45 -4.49 2.63; H26 0.54 -3.11 1.98; H27 0.96 -3.86 3.51; I28 1.05 2.30 2.95; Sc(s) 0.90 1.84 -0.07; Al(s) 0.33 -1.02 -0.20; Al(s) -1.90 0.94 0.23; Sc(s) -4.59 -0.04 -0.17"}}, "notes": ["Whatever has over nine atoms other than H is in a wider cell than the rest. Each energy is taken against its own cell's clean slab.", "No barrier was sought between the gas and its adsorbed state."], "run_times": ["a search for a fragment's poses with the learned potential PET-MAD (140 atoms): 1,033 s on 16 vCPUs (AMD EPYC).", "a search for a step's saddles with the learned potential PET-MAD (140 atoms): 3,110 s on 16 vCPUs (Intel Xeon).", "rev-vdW-DF2 search for a saddle and its ends in our DFT code, with the learned potential PET-MAD choosing the steps, 2 runs (140 atoms): 1,045 to 3,340 s each on 16 vCPUs (AMD EPYC, Intel Xeon).", "rev-vdW-DF2 relaxation of a slab in our DFT code (112 atoms): 53 s on 16 vCPUs (AMD EPYC).", "rev-vdW-DF2 single point on a slab in our DFT code, with a search for lower electronic states, 3 runs (112 to 140 atoms): 47 to 405 s each on 16 vCPUs (AMD EPYC).", "r²SCAN+rVV10 single point on a slab in our DFT code, with a search for lower electronic states, 2 runs (112 to 140 atoms): 153 to 216 s each on 16 vCPUs (AMD EPYC, Intel Xeon).", "optB88-vdW single point on a slab in our DFT code, with a search for lower electronic states, 2 runs (112 to 140 atoms): 37 to 47 s each on 16 vCPUs (AMD EPYC).", "RPBE single point on a slab in our DFT code, with a search for lower electronic states, 2 runs (112 to 140 atoms): 37 to 116 s each on 16 vCPUs (AMD EPYC, Intel Xeon).", "searches for saddles and their ends with a learned potential, and not DFT (140 atoms): 12 s on one shared H100.", "rev-vdW-DF2 force constants of an adsorbate by finite differences in our DFT code, 5 runs (140 atoms): 691 to 1,748 s each on 16 vCPUs (AMD EPYC, Intel Xeon)."]}